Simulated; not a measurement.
{"formula": "NiCu", "space_group": "P-3m1", "property": "electric field gradients and quadrupole couplings", "method": {"name": "r²SCAN", "program": "our DFT code", "known_error": "In our tests on 74 crystals, none a known magnet or with a U, 83 quadrupole couplings lay typically 10% from the measured ones, but small ones can be far off, and in four salts with nearly degenerate d orbitals Fe's Mössbauer splittings were mostly 1.6 to 3 times too large."}, "notes": ["The gradients are for atoms at rest. Vzz is the tensor's principal value of largest size. A coupling is the size of eQVzz/h, for the isotope's tabulated quadrupole moment Q (Stone, IAEA, INDC(NDS)-0833, 2021).", "The gradient at Ni is less sure than the known error says. In our repeats of gradients over 0.3 × 10²¹ V/m² that passed our other checks, our DFT code's and VASP's sizes differed by over a quarter at 17 of 48 sites of Ni and 12 of 44 of Ir, against 4% of all others.", "The gradients are those of the magnetic state, whose order, uneven filling of the orbitals or slight distortion can give a site a gradient or an asymmetry that the structure's symmetry forbids. Where it makes a site's atoms differ, the largest is given. An NQR line leaves out the hyperfine field of that order, which would split it.", "The remaining notes are on the crystal's structure and ground state.", "r²SCAN can give a metal moments that are too large, or that the real one lacks, and can choose the wrong order."], "caution": "Some of these results are doubtful; see the notes after them.", "structure": {"cell": {"a": 2.486, "c": 8.201}, "sites": [["Ni", "2d", "1/3", "2/3", 0.1196], ["Cu", "2d", "1/3", "2/3", 0.6277]], "relaxed_in": "r²SCAN", "starting_structure": "a calculated one from the Alexandria database"}, "values": {"sites": {"Ni": {"Vzz_1e21_V_per_m2": -1.38, "asymmetry": 0.0, "isotope": "61Ni", "quadrupole_coupling_size_MHz": 5.41, "highest_NQR_line_MHz": 2.71}, "Cu": {"Vzz_1e21_V_per_m2": -0.15, "asymmetry": 0.0, "Vzz_axis": "along c", "isotope": "63Cu", "quadrupole_coupling_size_MHz": 0.813, "highest_NQR_line_MHz": 0.407}}}, "ground_state": {"method": "r²SCAN", "program": "our DFT code", "energy_above_hull_meV_per_atom": 44, "magnetic_order": "antiferromagnetic", "kind_of_order_is_decided_in_this_method": false}, "notes_on_the_results": {"notes": ["At Cu, a coarser mesh of k-points changes the gradient by 18%.", "By Löwdin's projections, Cu's d orbitals hold 9.79 electrons, and dxy + dx²−y² − (dxz + dyz)/2 − dz² is 0.00, with z along the axis of Vzz. These counts move charge from anions to cations, so they compare only between sites with like neighbours, and to about 0.03 electron. A positive imbalance makes Vzz more positive, but uneven p orbitals, which aren't counted, often outweigh it.", "At Ni, a coarser mesh of k-points may change the gradient by up to a quarter, or by 0.04 × 10²¹ V/m² where it is small.", "The remaining notes are on the crystal's structure and ground state.", "Another structure of this formula, one from the Materials Project in space group R-3m, lies 5 meV per atom below the crystal.", "The magnetic order is undecided, since the lowest states are too close to rank with confidence."]}, "run_times": {"this_property": ["Our DFT code, r²SCAN single point with electric field gradients, 2 runs (8 atoms, spin-polarised): 28 s (2,500 k-points) and 66 s (4,356 k-points) on 16 vCPUs (AMD EPYC).", "Our DFT code, r²SCAN single point (8 atoms, 2,916 k-points, spin-polarised): 41 s on 16 vCPUs (AMD EPYC).", "Together these used 36 vCPU-minutes."]}}